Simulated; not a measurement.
{"formula": "RbLaTeSe", "space_group": "R3m", "property": "effective masses", "method": {"name": "r²SCAN+rVV10 without spin–orbit coupling or phonons, as the bare bands' conductivity masses, averaged over each edge's carriers at 300 K", "program": "The DFT code and BoltzTraP2 26.3.1", "known_error": "In our tests against HSE06 with spin–orbit coupling, r²SCAN's mean masses were 8% off for the electrons of 12 semiconductors and 13% off for the holes of nine, which were mostly too light."}, "notes": ["A carrier's mass is the harmonic mean over directions.", "The distance to the next band is the least at one k-point, among the states within 0.1 eV of the edge.", "Spin–orbit coupling on its heavy atoms can change the masses markedly.", "Spin–orbit coupling splits a degenerate valence top, and can make the holes' density-of-states mass lighter.", "Coordinates of k are in the reciprocal axes of the conventional cell.", "The remaining notes are on the crystal's structure and ground state.", "The gap in r²SCAN+rVV10 is typically 20 to 30% too narrow, by our tests.", "With spin–orbit coupling a gap in r²SCAN+rVV10 is usually too narrow, so it needn't be nearer the real one than the gap without."], "structure": {"cell": {"a": 4.567, "c": 24.503}, "sites": [["Rb", "3a", 0, 0, 0], ["La", "3a", 0, 0, 0.4903], ["Te", "3a", 0, 0, 0.2328], ["Se", "3a", 0, 0, 0.7613]], "relaxed_in": "r²SCAN+rVV10", "starting_structure": "a calculated one from the Open Quantum Materials Database"}, "values": {"electron_mass_mₑ": 0.64, "electron_masses_by_direction_mₑ": {"in the ab plane": 0.61, "along c": 0.71}, "electron_density_of_states_mass_mₑ": 1.6, "effective_density_of_conduction_states_at_300_K_per_cm3": 5e+19, "conduction_bottom_at": "zone-boundary point k = (0, 0.5, 1)", "distance_to_the_next_conduction_band_eV": 0.94, "hole_mass_mₑ": 0.98, "hole_masses_by_direction_mₑ": {"in the ab plane": 0.71, "along c": 3.9}, "hole_density_of_states_mass_mₑ": 1.8, "effective_density_of_valence_states_at_300_K_per_cm3": 6.2e+19, "valence_top_at": "Γ", "distance_to_the_next_valence_band_eV": 0.0}, "ground_state": {"method": "r²SCAN+rVV10", "program": "dft", "energy_above_hull_meV_per_atom": 11, "magnetic_order": "none"}, "notes_on_the_results": {"notes": ["Two bands meet at the valence top, to within 5 meV."]}, "run_times": {"this_property": ["r²SCAN+rVV10 single point with band energies, 4 runs (4 atoms, 64 k-points): from 11 s (bands at 48 k-points) to 34 s (bands at 222 k-points) on 4 vCPUs (Intel Xeon), summing to 94 s.", "r²SCAN+rVV10 single point with band energies, 2 runs (4 atoms, 64 k-points, bands at 320 k-points): 13 s each on 16 vCPUs (Intel Xeon).", "BoltzTraP2, band interpolation and Boltzmann transport (4 atoms, 4 bands, 607 irreducible k-points): 20 s on 4 vCPUs (AMD EPYC).", "Together these used 15 vCPU-minutes."]}}